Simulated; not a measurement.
{"formula": "Mg4PdAg2In", "space_group": "R-3m", "property": "electric field gradients and quadrupole couplings", "method": {"name": "r²SCAN", "program": "dft", "known_error": "In our tests on 74 crystals, 83 quadrupole couplings of various elements lay typically 10% from the measured ones, and within 25% four times in five, though small ones can be far off."}, "notes": ["Spin–orbit coupling is left out, which can move the gradients at and beside In. In our tests it moved some heavy elements' by next to nothing, and Bi's in Bi₂Se₃ by over half."], "caution": "Some of these results are doubtful; see the notes after them.", "values": {"sites": null}, "structure": {"cell": {"a": 4.681, "c": 23.27}, "sites": [["Mg", "6c", 0, 0, 0.1165], ["Mg", "6c", 0, 0, 0.3688], ["Pd", "3a", 0, 0, 0], ["Ag", "6c", 0, 0, 0.2496], ["In", "3b", 0, 0, 0.5]], "relaxed_in": "r²SCAN", "starting_structure": "a calculated one from the Alexandria database"}, "ground_state": {"method": "r²SCAN", "program": "dft", "energy_above_hull_meV_per_atom": 22, "magnetic_order": "none"}, "notes_on_the_results": {"notes": ["The gradients are for atoms at rest. Vzz is the tensor's principal value of largest size, in 10²¹ V/m², and η its asymmetry. C_Q is the size of eQVzz/h, for ¹¹⁵In, which has spin 9/2 and Q = +772 mb (Stone, IAEA, INDC(NDS)-0833, 2021). A site's number counts its element's sites in the structure's order. None is given as a value, since a gradient at In didn't settle.", "The gradient at In didn't settle, since its Vzz of about +1.36 changes by 0.37 on a coarser mesh of k-points.", "Vzz at other sites: Mg1 −0.26, Mg2 +0.50, Pd +0.30, Ag +0.10. Vzz at Ag is unsure, since it changes much with the k-points.", "At another element's site that isn't called unsure, a coarser mesh of k-points may change the gradient by up to a quarter, or by 0.04 × 10²¹ V/m² where it is small."]}, "run_times": {"this_property": ["r²SCAN single point with electric field gradients, 2 runs (8 atoms): 12 s (2,916 k-points) and 12 s (1,372 k-points) on 16 vCPUs."]}}